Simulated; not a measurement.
{"formula": "CaPu2I6", "space_group": "C2/m", "property": "electric field gradients and quadrupole couplings", "method": {"name": "r²SCAN+rVV10", "program": "dft", "known_error": "In our tests on 74 crystals, none a known magnet or with a U, 83 quadrupole couplings lay typically 10% from the measured ones, but small ones can be far off, and in four salts with nearly degenerate d orbitals Fe's Mössbauer splittings were mostly 1.6 to 3 times too large."}, "notes": ["The gradients are for atoms at rest. Vzz is the tensor's principal value of largest size. A coupling is the size of eQVzz/h, for the isotope's tabulated quadrupole moment Q (Stone, IAEA, INDC(NDS)-0833, 2021). A site's number counts its element's sites in the structure's order.", "Spin–orbit coupling is left out, which can move the gradients at and beside Pu and I. In our tests it moved some heavy elements' by next to nothing, and Bi's in Bi₂Se₃ by over half.", "The remaining notes are on the crystal's structure and ground state.", "A partly filled 5f shell has several states in r²SCAN, and a calculation can end in one that is up to 0.1 eV per atom above the lowest, with another gap and another ranking of the magnetic orders. In our tests, r²SCAN's volumes for metals with moments on plutonium ran from 6% too small to 10% too large. In our tests, r²SCAN put plutonium's dihalides, Pu₂Cl₅ and Pu₂Br₅ 50 to 150 meV per atom below mixtures of the metal and the trihalide. That is doubtful, since a study of the phase diagram of Pu and PuCl₃ found no lower chloride (Los Alamos report LADC-5728).", "The ground state's moments on plutonium are the spins alone, without the orbital moments that spin–orbit coupling brings. The real moments on plutonium, and their order, may be quite different, and in many such metals they vanish.", "DFT can miss strong correlation in the 5f bands of plutonium, so the real states at the Fermi level may be quite different.", "Without a U, r²SCAN+rVV10 can turn an insulating oxide or halide with moments into a metal.", "r²SCAN+rVV10 can give a metal moments that are too large, or that the real one lacks, and can choose the wrong order."], "caution": "Some of these results are doubtful; see the notes after them.", "values": {"sites": {"Ca": {"Vzz_1e21_V_per_m2": 0.15, "asymmetry": 0.71, "isotope": "43Ca", "quadrupole_coupling_size_MHz": 0.145, "highest_NQR_line_MHz": 0.029}, "Pu": {"Vzz_1e21_V_per_m2": null}, "I1": {"Vzz_1e21_V_per_m2": 1.56, "asymmetry": 0.72, "isotope": "127I", "quadrupole_coupling_size_MHz": 25.9, "highest_NQR_line_MHz": 7.18}, "I2": {"Vzz_1e21_V_per_m2": 1.25, "asymmetry": 0.2, "isotope": "127I", "quadrupole_coupling_size_MHz": 20.8, "highest_NQR_line_MHz": 6.19}, "I3": {"Vzz_1e21_V_per_m2": -1.34, "asymmetry": 0.61, "isotope": "127I", "quadrupole_coupling_size_MHz": 22.3, "highest_NQR_line_MHz": 6.28}}}, "structure": {"cell": {"a": 16.273, "b": 4.402, "c": 10.472, "beta": 103.12}, "sites": [["Ca", "2a", 0, 0, 0], ["Pu", "4i", 0.3313, 0, 0.662], ["I", "4i", 0.0227, 0, 0.3051], ["I", "4i", 0.3122, 0, 0.3531], ["I", "4i", 0.3608, 0, 0.9766]], "relaxed_in": "r²SCAN+rVV10", "starting_structure": "a calculated one from the Alexandria database"}, "ground_state": {"method": "r²SCAN+rVV10", "program": "dft", "energy_above_hull_meV_per_atom": 33, "magnetic_order": "ferrimagnetic", "kind_of_order_is_decided_in_this_method": false}, "notes_on_the_results": {"notes": ["In 10²¹ V/m², Vzz comes out as −3.76 (asymmetry 0.84) at Pu. That isn't given as a value, since the f shell may be partly filled, and this calculation can't be relied on for which of its orbitals are filled.", "By Löwdin's projections, I1's p orbital along the axis of Vzz holds 1.75 electrons, and the two across it 1.75 each on average; I2's p orbital along the axis of Vzz holds 1.72 electrons, and the two across it 1.72 each on average; I3's p orbital along the axis of Vzz holds 1.78 electrons, and the two across it 1.78 each on average. These counts move charge from anions to cations, so they compare only between sites with like neighbours, and to about 0.03 electron. In our tests an imbalance of under 0.2 electron followed the gradient poorly.", "At Ca, a coarser mesh of k-points may change the gradient by up to a quarter, or by 0.04 × 10²¹ V/m² where it is small.", "The gradients are those of the magnetic state, whose order, uneven filling of the orbitals or slight distortion can give a site a gradient or an asymmetry that the structure's symmetry forbids. Where it makes a site's atoms differ, the largest is given. Vzz runs from +1.47 to +1.56 at I1, from +0.82 to +1.25 at I2, from −1.34 to −1.28 at I3, from −0.10 to +0.15 at Ca and from −3.76 to +3.49 at Pu. An NQR line leaves out the hyperfine field of that order, which would split it.", "Where the asymmetry is near 1, Vzz's sign and axis say little.", "The remaining notes are on the crystal's structure and ground state.", "Its opposed Pu moments are equal, as in an antiferromagnet, and it counts as ferrimagnetic only because the cell that was calculated lacks the symmetry that relates their sites in the structure that is given.", "In its magnetic order, a distortion shifts atoms by up to 0.02 Å, which is averaged out in the structure that is given.", "Spin–orbit coupling takes the ground state's density of states at the Fermi level from 0.21 to 0.56 per eV per atom. So large a change may come from a sharp peak, and is then unreliable."]}, "run_times": {"this_property": ["r²SCAN+rVV10 single point with electric field gradients, 2 runs (18 atoms, spin-polarised): 15 min (135 k-points) and 39 min (300 k-points) on 32 vCPUs (Intel Xeon).", "r²SCAN+rVV10 single point (18 atoms, 135 k-points, spin-polarised): 15 min on 32 vCPUs (Intel Xeon).", "Together these used 37 vCPU-hours."]}}